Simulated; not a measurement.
{"formula": "Rh2SnAs", "space_group": "Pmn2_1", "property": "orbital make-up of the electronic states", "method": {"name": "r²SCAN, with Löwdin's projections of the states", "program": "our DFT code", "known_error": "In our tests on 61 crystals, our DFT code and VASP agreed within 0.05 eV on a centre and 1 point on a share nine times in ten, but another choice of orbitals often changes a share by 10 to 60% of itself, and typically moves a centre by 0.1 eV, or by 0.3 for an early metal's d and 0.7 for a metal's p."}, "notes": ["Our DFT code projects the states on free atoms' orbitals, made orthogonal by Löwdin's method, and our own script averages over energy, so counts and shares are approximate.", "A shell's centre is the mean energy of the middle 80% of its filled states, over all its element's atoms, and its marks are the means around their 10% and 90% points. Its count includes its share of the bonds, so a formally empty shell has one too.", "Energies are from the Fermi level, and states are counted down to −12 eV, or −17 for Sn 5s, Sn 5p, As 4s and As 4p. A shell may have gaps between its marks, so its centre is a mean and needn't be a level. Weight in a distant band can pull a mark far out, and the centre too.", "Densities of states are of both spins, and are converged to about 5%, except beside narrow peaks and in dips. Those at the Fermi level are averaged over about 0.1 eV, so beside a steep edge they take in its tail.", "The rest of the states lies in shells that aren't named, such as most elements' outer s, or in no orbital, as between the atoms. Most metals' empty p shells aren't projected on, so their neighbours' counts and shares take in part of that weight.", "These states are calculated without spin–orbit coupling, which would split Sn 5p."], "structure": {"cell": {"a": 3.697, "b": 5.792, "c": 6.321}, "sites": [["Rh", "2a", 0, 0.2293, 0], ["Rh", "2a", 0, 0.7638, 0.1004], ["Sn", "2a", 0, 0.552, 0.7141], ["As", "2a", 0, 0.0596, 0.3811]], "relaxed_in": "r²SCAN", "starting_structure": "a calculated one from the Open Quantum Materials Database"}, "values": {"filled_shells": {"Rh 4d": {"electrons_per_atom": 8.4, "centre_eV": -2.79, "lower_mark_eV": -5.1, "upper_mark_eV": -1.1}, "Sn 5s": {"electrons_per_atom": 1.4, "centre_eV": -7.95, "lower_mark_eV": -9.4, "upper_mark_eV": -3.6}, "Sn 5p": {"electrons_per_atom": 2.5, "centre_eV": -3.64, "lower_mark_eV": -7.5, "upper_mark_eV": -1.0}, "As 4s": {"electrons_per_atom": 1.6, "centre_eV": -11.92, "lower_mark_eV": -12.9, "upper_mark_eV": -6.5}, "As 4p": {"electrons_per_atom": 3.3, "centre_eV": -4.42, "lower_mark_eV": -6.6, "upper_mark_eV": -1.3}}, "states_at_the_fermi_level_per_eV_per_atom": 0.19, "mean_states_per_eV_per_atom_in_ranges_from_the_fermi_level": {"−1.5 to 0 eV": 0.67, "−0.3 to 0 eV": 0.19, "0 to 0.3 eV": 0.29, "0 to 1.5 eV": 0.37}, "shares_at_the_fermi_level_percent": {"Rh 4d": 57, "As 4p": 19, "Sn 5p": 13, "As 4s": 3, "Sn 5s": 3, "the rest": 5}, "states_at_the_fermi_level_per_eV_per_atom_of_its_element": {"Rh 4d": 0.22, "Sn 5s": 0.02, "Sn 5p": 0.1, "As 4s": 0.026, "As 4p": 0.15}}, "ground_state": {"method": "r²SCAN", "program": "our DFT code", "energy_above_hull_meV_per_atom": 48, "magnetic_order": "none"}, "notes_on_the_results": {"notes": ["Within 1.5 eV of the Fermi level the density of states, per eV and atom and averaged over about 0.1 eV, is highest (1.51) at the lower end of that range. Within 1.5 eV of the Fermi level it is lowest (0.18) at −0.10 eV.", "The remaining notes are on the crystal's structure and ground state.", "The crystal lies 48 meV per atom above another structure of this formula, one from Alexandria in space group P2_1/c."]}, "run_times": {"this_property": ["Our DFT code, r²SCAN single point with density of states (8 atoms, 360 k-points, 2,376-point k-mesh for the density of states): 33 s on 16 vCPUs (AMD EPYC)."]}}